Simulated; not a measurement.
{"formula": "In5GaSn", "space_group": "Imma", "property": "electric field gradients and quadrupole couplings", "method": {"name": "r²SCAN", "program": "dft", "known_error": "In our tests on 74 crystals, 83 quadrupole couplings of various elements lay typically 10% from the measured ones, and within 25% four times in five, though small ones can be far off."}, "notes": ["The gradients are for atoms at rest. Vzz is the tensor's principal value of largest size. A coupling is the size of eQVzz/h, for the isotope's tabulated quadrupole moment Q (Stone, IAEA, INDC(NDS)-0833, 2021). A site's number counts its element's sites in the structure's order.", "Spin–orbit coupling is left out, which can move the gradients at and beside In and Sn. In our tests it moved some heavy elements' by next to nothing, and Bi's in Bi₂Se₃ by over half.", "The remaining notes are on the crystal's structure and ground state.", "r²SCAN puts grey tin, the reference for Sn, about 0.1 eV per atom too far below white tin, the metal (against the real difference in Mehl et al., arXiv:2010.07168). So a metal's formation energy can be about 0.1 eV too high for each Sn atom, as our fit to measured intermetallics also finds, with a wide scatter. That changes its energy above the hull only where elemental Sn is a competing phase."], "caution": "Some of these results are doubtful; see the notes after them.", "values": {"sites": {"In1": {"Vzz_1e21_V_per_m2": 5.5, "asymmetry": 0.61, "isotope": "115In", "quadrupole_coupling_size_MHz": 103, "highest_NQR_line_MHz": 16.6}, "In2": {"Vzz_1e21_V_per_m2": -4.26, "asymmetry": 0.39, "isotope": "115In", "quadrupole_coupling_size_MHz": 79.5, "highest_NQR_line_MHz": 13.1}, "In3": {"Vzz_1e21_V_per_m2": 5.49, "asymmetry": 0.98, "isotope": "115In", "quadrupole_coupling_size_MHz": 103, "highest_NQR_line_MHz": 15.7}, "Ga": {"Vzz_1e21_V_per_m2": 4.12, "asymmetry": 0.87, "Vzz_axis": "along b", "isotope": "69Ga", "quadrupole_coupling_size_MHz": 17.0, "highest_NQR_line_MHz": 9.53}, "Sn": {"Vzz_1e21_V_per_m2": 3.24, "asymmetry": 0.07}}}, "structure": {"cell": {"a": 5.319, "b": 10.635, "c": 12.843}, "sites": [["In", "4e", 0, 0.25, 0.0404], ["In", "8h", 0, 0.0732, 0.8334], ["In", "8h", 0, 0.0707, 0.3983], ["Ga", "4c", 0.25, 0.25, 0.25], ["Sn", "4e", 0, 0.25, 0.6179]], "relaxed_in": "r²SCAN", "starting_structure": "a calculated one from the Alexandria database"}, "ground_state": {"method": "r²SCAN", "program": "dft", "energy_above_hull_meV_per_atom": 80, "magnetic_order": "none"}, "notes_on_the_results": {"notes": ["By Löwdin's projections, Ga's p orbital along the axis of Vzz holds 0.59 electrons, and the two across it 0.67 each on average. These counts move charge from anions to cations, so they compare only between sites with like neighbours, and to about 0.03 electron. In our tests an imbalance of under 0.2 electron followed the gradient poorly.", "At In1, In2, In3 and Sn, a coarser mesh of k-points may change the gradient by up to a quarter, or by 0.04 × 10²¹ V/m² where it is small.", "Where the asymmetry is near 1, Vzz's sign and axis say little."]}, "run_times": {"this_property": ["r²SCAN single point with electric field gradients, 2 runs (14 atoms): 10 s (288 k-points) and 26 s (576 k-points) on 16 vCPUs (AMD EPYC).", "r²SCAN single point (14 atoms, 288 k-points): 17 s on 16 vCPUs (AMD EPYC).", "Together these used 14 vCPU-minutes."]}}